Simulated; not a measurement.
{"formula": "Na3TaF8", "space_group": "C2/c", "property": "Bader charges", "method": {"name": "r²SCAN, with Bader's analysis of the density", "program": "our DFT code", "known_error": "In our tests on over 100 crystals, our DFT code's and VASP's mean charges of an element differed by 0.01 e in the median, and by about 0.3 e at most, in perchlorates, where our DFT code's match a calculation with all the electrons."}, "notes": ["A Bader charge is not an oxidation state: in a salt it's usually smaller, and in an alloy it also counts how the atoms share the space.", "Our own script averages the atoms' charges, and gives any maximum of the density on a bond between two like atoms of a non-metal or metalloid to those atoms.", "The values leave out spin–orbit coupling.", "The remaining notes are on the crystal's structure and ground state.", "The gap of a halide in r²SCAN is typically 25 to 35% too narrow, by our tests."], "caution": "The crystal's structure or ground state is in some doubt; see the notes after the results.", "values": {"mean_charges_e": {"Na": 0.91, "Ta": 3.3, "F": -0.76}, "mean_basin_volumes_Å3": {"Na": 8.2, "Ta": 8.2, "F": 14.2}}, "structure": {"cell": {"a": 11.506, "b": 5.336, "c": 11.084, "beta": 120.81}, "sites": [["Na", "4c", 0.25, 0.25, 0], ["Na", "8f", 0.1352, 0.2421, 0.6008], ["Ta", "4e", 0, 0.3164, 0.25], ["F", "8f", 0.0575, 0.4614, 0.9174], ["F", "8f", 0.062, 0.1276, 0.1387], ["F", "8f", 0.1563, 0.1102, 0.3909], ["F", "8f", 0.1676, 0.487, 0.7858]], "relaxed_in": "r²SCAN", "starting_structure": "a measured one from the Crystallography Open Database"}, "ground_state": {"method": "r²SCAN", "program": "our DFT code", "energy_above_hull_meV_per_atom": 0, "magnetic_order": "none"}, "notes_on_the_results": {"notes": ["The remaining notes are on the crystal's structure and ground state.", "Learned potentials relaxed some other structures of this formula and put them higher, and DFT didn't calculate them, so one may still be lower."]}, "run_times": {"this_property": ["Our DFT code, r²SCAN single point with Bader charges (24 atoms, 144 k-points): 12 s on 16 vCPUs (AMD EPYC)."]}}